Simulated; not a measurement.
{"material": "amorphous La₂Hf₂O₇", "defect": "electrons trapped by the film itself, singly and as a closed-shell pair", "method": "These results are calculated by density functional theory, in the hybrid HSE06 unless a key names another functional. The film is modelled by 6 periodic cells, with no surface, which were chosen from 8 for a low energy and a wide gap. First the learned potential PET-MAD-S 1.6 quenched them from the melt at about 80 K/ps, with springs to keep hot anions from pairing. r²SCAN then aged each by keeping whichever of over 100 local disturbances lowered it, and r²SCAN+rVV10 relaxed it to zero stress. Plain r²SCAN then relaxed its atoms once more. Each site is one cell, with the deepest trap that was found in it at each charge. A pair can lie elsewhere than a single carrier, or switch several bonds, so U needn't be one trap's. Our plane-wave PAW DFT code relaxed each charge at fixed volume and spin, first in r²SCAN (500 eV) from distorted starts and from the neighbouring charges' structures, and then in HSE06 (450 eV) from the best of those, at Γ. Spin–orbit coupling and zero-point motion are left out. Charged cells have Kumagai and Oba's correction, and vertical levels that of Gake et al., both in our own code, with the film's dielectric constants from perturbation theory in r²SCAN, at Γ in one to three of its cells.", "known_error": "In our tests, mostly on vacancies, H and main-group guests in oxides and nitrides, a site's thermodynamic level in HSE06 moved by 0.05 eV in VASP at the same structures (root mean square), by 0.2 in a cell four times as large, and by 0.2 with 60% more starts, which moved a mean of six sites by 0.1. Most hardly moved, and a few by 1 eV or more. Those starts moved HSE06's vertical levels by 0.4 eV, and formation energies in both HSE06 and r²SCAN by 0.2, apart from two sites in Si₃N₄. Where we compared them, HSE06's gaps of such cells lay from about 1.5 eV under measured ones (SiO₂ and AlN) to about 1 over (Nb₂O₅), so whether a level near an edge is in a real film's gap isn't settled.", "check_against_measurements": "In HSE06, eleven vertical levels in amorphous oxides were 0.9 eV from measured absorption, photoemission and detrapping energies (root mean square), which misses our bar of 0.6, though an absorption also has the attraction that these leave out. The error in a change was 1.2 eV, against 2.1 for predicting none. HSE06's thermodynamic levels in two silicate glasses failed against redox potentials in melts: under 80% of pairs were in order, and changes were worse than predicting none. A melt compensates each charge and these cells don't, and the errors follow the defect's charge, by about 1 eV for each unit.", "definitions": "A level is the Fermi level at which two relaxed charges are equal in energy, whatever barrier lies between them. A vertical level keeps the atoms of its first charge, and has no attraction between electron and hole. Each method's edges are its own highest filled and lowest empty levels of the same cell with nothing added. They can be tail states, and they and the film's own traps can lie on the miscoordinated atoms that a fast quench leaves. U is the level at which a charge gains an electron less that at which it loses one. A carrier counts as spread if under about half of it lies in a sphere of 15 atoms' volume. So small a cell can't hold a shallow, hydrogen-like state. A state with no unpaired electron is spin-restricted. Each method has its own state of each charge, which is the lowest that it found, except that one with a spread carrier has to be 0.7 eV lower to count. Charges that weren't tried can be lower, as the film itself can trap further carriers. A bond is any contact within 0.45 Å of the covalent radii's sum that no third atom bridges at over 80°.", "charges_tried": ["0", "−1", "−2"], "sites": 6, "levels": [{"charges": "0/−1", "above_valence_edge_in_hse06_ev": {"mean": 4.6, "standard_deviation": 0.2, "sites": 6}, "below_conduction_edge_in_hse06_ev": {"mean": 0.73, "standard_deviation": 0.2, "sites": 6}, "above_valence_edge_by_site_in_hse06_ev": [4.74, 4.39, 4.67, 4.31, 4.83, 4.66], "above_valence_edge_in_r2scan_ev": {"mean": 3.78, "standard_deviation": 0.24, "sites": 6}}, {"charges": "−1/−2", "above_valence_edge_in_hse06_ev": {"mean": 4.76, "standard_deviation": 0.21, "sites": 6}, "below_conduction_edge_in_hse06_ev": {"mean": 0.57, "standard_deviation": 0.22, "sites": 6}, "above_valence_edge_by_site_in_hse06_ev": [4.83, 4.66, 4.83, 4.4, 4.96, 4.9], "above_valence_edge_in_r2scan_ev": {"mean": 4.03, "standard_deviation": 0.23, "sites": 6}}, {"charges": "0/−2", "above_valence_edge_in_hse06_ev": {"mean": 4.68, "standard_deviation": 0.2, "sites": 6}, "below_conduction_edge_in_hse06_ev": {"mean": 0.65, "standard_deviation": 0.21, "sites": 6}, "above_valence_edge_by_site_in_hse06_ev": [4.79, 4.52, 4.75, 4.36, 4.89, 4.78], "above_valence_edge_in_r2scan_ev": {"mean": 3.91, "standard_deviation": 0.23, "sites": 6}}], "vertical_levels": [{"from_charge": "−1", "to_charge": "0", "above_valence_edge_in_hse06_ev": {"mean": 3.46, "standard_deviation": 0.2, "sites": 6}, "below_conduction_edge_in_hse06_ev": {"mean": 1.87, "standard_deviation": 0.12, "sites": 6}, "above_valence_edge_by_site_in_hse06_ev": [3.44, 3.14, 3.44, 3.46, 3.76, 3.51]}, {"from_charge": "−1", "to_charge": "−2", "above_valence_edge_in_hse06_ev": {"mean": 5.59, "standard_deviation": 0.15, "sites": 3}, "below_conduction_edge_in_hse06_ev": {"mean": -0.33, "standard_deviation": 0.09, "sites": 3}, "above_valence_edge_by_site_in_hse06_ev": [5.67, 5.42, null, null, null, 5.7], "notes_on_hse06": ["At 3 of the 6 sites it lies within the conduction band.", "At 3 of the 6 sites there is no value, as a carrier lay away from the defect, the orbital nearest the gap wasn't the defect's, the changed state wasn't found on it, or a calculation failed. The mean leaves such sites out."]}, {"from_charge": "−2", "to_charge": "−1", "above_valence_edge_in_hse06_ev": {"mean": 3.69, "standard_deviation": 0.24, "sites": 6}, "below_conduction_edge_in_hse06_ev": {"mean": 1.64, "standard_deviation": 0.28, "sites": 6}, "above_valence_edge_by_site_in_hse06_ev": [3.69, 3.8, 3.36, 3.75, 3.49, 4.05]}], "u_by_charge_in_hse06_ev": {"−1": {"mean": 0.16, "standard_deviation": 0.08, "sites": 6}}, "states_in_hse06": [{"charge": "0", "sites_where_it_is_the_lowest_of_the_charges_tried_somewhere_in_the_gap": 6, "sites_by_unpaired_electrons": {"0": 6}}, {"charge": "−1", "sites_by_where_its_carriers_lie": {"bound": 6}, "sites_where_it_is_the_lowest_of_the_charges_tried_somewhere_in_the_gap": 6, "sites_by_unpaired_electrons": {"1": 6}, "sites_by_element_with_most_spin": {"Hf": 3, "La": 3}}, {"charge": "−2", "sites_by_where_its_carriers_lie": {"bound": 6}, "sites_where_it_is_the_lowest_of_the_charges_tried_somewhere_in_the_gap": 6, "sites_by_unpaired_electrons": {"0": 6}}], "film": {"cells": 6, "atoms_in_a_cell": {"Hf": 20, "La": 20, "O": 70}, "atoms_of_all_its_cells_by_number_of_bonds_in_r2scan": {"Hf": {"5": 11, "6": 97, "7": 12}, "La": {"5": 4, "6": 22, "7": 49, "8": 41, "9": 4}, "O": {"2": 1, "3": 117, "4": 283, "5": 19}}, "density_in_r2scan_rvv10_g_per_cm3": 7.65, "static_dielectric_constant_in_r2scan": 21.95, "electronic_dielectric_constant_in_r2scan": 4.19, "gap_in_hse06_ev": 5.33, "gap_in_r2scan_ev": 4.24}, "run_times": ["a batch of r²SCAN relaxations in our DFT code, 63 runs (110 atoms): 16 to 1,133 s each on 16 vCPUs (AMD EPYC).", "a batch of HSE06 relaxations in our DFT code, 24 runs (110 atoms): 73 to 2,295 s each on 16 vCPUs (AMD EPYC).", "a batch of HSE06 single points in our DFT code, 6 runs (110 atoms): 149 to 315 s each on 16 vCPUs (AMD EPYC)."]}